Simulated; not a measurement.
{"material": "Fe₃Ga₄ with Sb on 5 of 12 Ga sites", "family": "alloyed compounds of solder joints and wire bonds", "design": {"compound": "Fe3Ga4", "pad_additive": "none", "pad_percent": 20, "solder_additive": "Sb", "solder_percent": 40}, "formula": "Fe9Ga7Sb5", "started_from": "a measured structure of the plain compound (Philippe et al., Acta Crystallographica B 31, 477, 1975; Crystallography Open Database 2106579)", "space_group_of_that_start": "C2/m", "method": "r²SCAN, at 0 K, with the cell and atoms relaxed and without spin–orbit coupling", "check_against_measurements": {"summary": "For plain compounds the change of volume passed its check against diffraction, where differences between two missed by 1.6 percentage points (root mean square, 106 crystals), or 2.1 for those of Fe and Co (19). So did an additive's effect on it in alloys without Fe or Co, missing by 0.8 in 10 series. The heat was compared with calorimetry on 52 crystals, and on 11 additions, whose effects it missed by 3.7 kJ for each mole of atoms, against a bar of 2.5, and the energy above rivals is unchecked.", "properties": {"change of volume": {"bar": "missed, with an error in an additive's effect of 1.01 percentage points in alloys with Fe or Co, the only ones that missed, against a bar of 1 and 1.7 for predicting no change", "least_change_taken_as_resolved": "2.2 percentage points"}, "heat of reaction": {"bar": "missed, with an error in a change of 11 kJ for each mole of atoms, against a bar of 8 and 27 for predicting no change", "least_change_taken_as_resolved": "11.1 kJ/mol of atoms"}}}, "warnings": "The compound is in the lowest of the ordered structures that were tried, which isn't always the one that is known, and it may form only when hot or under pressure. Most measured compounds of Cu, Ni, Fe and Co give out more heat than is calculated, so a positive heat needn't mean that one doesn't form. The rivals are the elements and a list of binary compounds, calculated in the same way, with no solid solutions or ternary compounds. Phonons aren't tested.", "volume_change_on_forming_from_the_solid_elements_percent": -12.01, "heat_of_formation_kJ_per_mole_of_atoms": 11.26, "energy_above_its_rivals_kJ_per_mole_of_atoms": 26.93, "rivals_lowest_mixture_by_shares_of_the_atoms": {"Sb": 0.048, "Fe3Ga": 0.571, "GaSb": 0.381}, "largest_move_of_an_atom_on_relaxing_angstrom": 0.83, "largest_strain_of_the_cells_shape_percent": 9.6, "passes_the_test_of_stability": false, "test_of_stability": "On relaxing, no atom moves by over 0.6 Å and the cell's shape strains by at most 12%. The crystal also lies at most 5 kJ for each mole of atoms above its rivals, or, if the compound without additives already lies above its own rivals, at most 5 kJ more than that.", "volume_cubic_angstrom_per_atom": 16.685, "density_g_per_cm3": 7.58, "structure_before_relaxing": {"cell_angstrom": [[6.4873, 0.0, 0.0], [1.7395, 6.2498, 0.0], [1.8385, 1.3967, 7.7154]], "symbols": ["Fe", "Fe", "Fe", "Fe", "Fe", "Fe", "Fe", "Fe", "Fe", "Sb", "Sb", "Ga", "Sb", "Ga", "Ga", "Ga", "Sb", "Sb", "Ga", "Ga", "Ga"], "fractional_positions": [[0.0, 0.0, 0.0], [0.7763, 0.7763, 0.6374], [0.2237, 0.2237, 0.3626], [0.5046, 0.5046, 0.3106], [0.4954, 0.4954, 0.6894], [0.0658, 0.6626, 0.8479], [0.9342, 0.3374, 0.1521], [0.3374, 0.9342, 0.1521], [0.6626, 0.0658, 0.8479], [0.9581, 0.9581, 0.3482], [0.0419, 0.0419, 0.6518], [0.7311, 0.7311, 0.0844], [0.2689, 0.2689, 0.9156], [0.1884, 0.5952, 0.1509], [0.8116, 0.4048, 0.8491], [0.4048, 0.8116, 0.8491], [0.5952, 0.1884, 0.1509], [0.1663, 0.5377, 0.5499], [0.8337, 0.4623, 0.4501], [0.4623, 0.8337, 0.4501], [0.5377, 0.1663, 0.5499]]}, "structure_after_relaxing": {"cell_angstrom": [[6.512, -0.5687, 0.1291], [1.203, 6.5724, -0.0199], [1.894, 1.2562, 8.0862]], "symbols": ["Fe", "Fe", "Fe", "Fe", "Fe", "Fe", "Fe", "Fe", "Fe", "Sb", "Sb", "Ga", "Sb", "Ga", "Ga", "Ga", "Sb", "Sb", "Ga", "Ga", "Ga"], "fractional_positions": [[0.05916, -0.05553, -0.01566], [0.78051, 0.756, 0.63794], [0.14006, 0.29786, 0.34453], [0.44413, 0.56138, 0.29546], [0.50717, 0.49831, 0.67125], [0.05094, 0.65437, 0.85215], [0.90709, 0.36275, 0.12602], [0.38302, 0.9015, 0.13444], [0.69446, 0.04752, 0.90838], [0.97387, 0.97511, 0.29984], [0.04972, 0.04564, 0.66795], [0.74157, 0.71664, 0.08892], [0.2833, 0.25685, 0.91704], [0.17273, 0.60443, 0.1294], [0.77055, 0.41925, 0.85145], [0.43355, 0.7858, 0.84434], [0.54043, 0.20402, 0.21144], [0.15167, 0.54006, 0.55758], [0.77693, 0.46299, 0.41793], [0.52783, 0.83046, 0.43992], [0.61107, 0.13354, 0.61984]]}, "additives_sites": "One ordered arrangement, the lowest that the learned potential PET-MAD found on relaxing candidates. It also gave the starting volume.", "moments_from_a_parallel_start_bohr_magnetons": [2.48, 2.72, 2.68, 2.41, 2.47, 2.71, 2.53, 2.66, 2.65, -0.05, -0.04, -0.08, -0.02, -0.08, -0.08, -0.06, -0.04, -0.03, -0.07, -0.03, -0.02], "unused_percentage": "Where the design's additive is \"none\", nothing is added, and the percentage beside it has no effect.", "run_times": ["search of arrangements with the learned potential PET-MAD (21 atoms): 72 s on 16 vCPUs (Intel Xeon).", "r²SCAN relaxation of the cell, 2 runs (21 atoms): 3,784 to 4,867 s each on 16 vCPUs (AMD EPYC, Intel Xeon).", "r²SCAN relaxation of the cell, 4 runs (21 atoms): 3,303 to 4,835 s each on 60 vCPUs (AMD EPYC, Intel Xeon)."]}